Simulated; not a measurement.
{"step": "CCHCHCCHO* → CCHCHC* + HCO*", "face": "Ir(111)", "about": "Part of a network of reactions for the thermal atomic layer deposition of Ir on itself. The slab was cut from the crystal at rev-vdW-DF2's lattice (a = 3.859 Å), and is 11.1 Å thick, with its lowest 67% of atoms held. In rev-vdW-DF2's tests of this slab with Cl, CO and an adatom, a finer k-mesh than the energies' moved an energy of adsorption by up to 0.02 eV (1.0%), a wider cell (where the site was the same) by 0.05 eV (2.3%), and more held layers by 0.06 eV (2.9%), where the percentages are of those energies' mean size.", "method": "Plane-wave PAW DFT in our DFT code. rev-vdW-DF2 made the structures and vibrations, from starts that learned potentials proposed, and r²SCAN+rVV10, optB88-vdW and RPBE are single points on those structures. optB88-vdW is close kin to rev-vdW-DF2, so their agreement shows little, and RPBE has no dispersion, so it binds large fragments too weakly. A star marks what is adsorbed. Each fragment is alone in its cell on a clean face, where a film that grows is crowded and rough. Energies are electronic, with no zero-point energy unless they say so. The slab is Ir96, with its lowest 64 atoms held, in a cell of 1.03 nm² by 27.5 Å, with a dipole correction. Its k-mesh is 2×2 shifted for structures and 3×3 shifted for energies, which are extrapolated from a Gaussian smearing of 0.2 eV. Each energy had a search for lower electronic states. rev-vdW-DF2's also tested for a magnet, and the other methods have spin only where it found one. Wavenumbers are with the slab held still, so by the reduced mass the stretch of a bond to one of its atoms is too low, by up to about half where that atom is much the lighter. Reactants and products are each at their lowest found, and apart, from runs that aren't among those timed here. Atoms count as bonded within 1.22 times the sum of their covalent radii plus 0.1 Å, and hollows of different stacking aren't told apart.", "search": "The learned potential PET-MAD began 18 scans and 40 guesses with the bonds half made, and refined the lowest, which it also tried at 24 other places. Another learned potential climbed from 32 copies of the lowest tops. DFT tried 3 of the lowest paths, and a lower one may exist. Moves between sites and conformers are taken to be faster than the step. One calculator jumped between all these structures, which is the likely cause of any warning on its trajectory's energy.", "known_errors": ["Against 15 barriers of small molecules on Ru, Rh, Ir and NiAl, derived from measurements (three are those of functionals that match molecular beams, one of them RPBE), the mean absolute error was 0.41 eV (46% of the mean size) in rev-vdW-DF2, 0.50 (55%) in r²SCAN+rVV10, 0.35 (39%) in optB88-vdW and 0.16 (18%) in RPBE. On average rev-vdW-DF2 put the 7 from the gas 0.56 eV (77%) too low, the 5 splittings on the surface 0.29 eV (31%) too low and the 3 recombinations 0.28 eV (22%) too high. In rev-vdW-DF2, 29 differences between them of over 0.2 eV (0.87 on average) were 58% off, and 86% had the right sign. So rev-vdW-DF2 missed our pass mark (0.2 eV and 25%, with differences under 50% off and 85% right in sign). RPBE met it. Trends between faces are barely tested. No measured case had a halogen, a precursor or a large ligand, or was on Mo or a silicide.", "A random 162 steps were searched again on PET-MAD alone, about three times as hard and from another seed. In rev-vdW-DF2 its top was over 0.1 eV lower (about 14% of a typical barrier) in 24, and that much higher in 11. Only 10 of the lower ones were converged saddles that lead to the products, and those were at most 0.5 eV lower.", "As a test of the program alone, VASP made r²SCAN+rVV10 single points on the same structures for 1099 steps of smaller fragments without spin. Its barriers differed from our DFT code's by a mean 0.004 eV (0.6% of their mean size), and by at most 0.03."], "outcome": "The top is a saddle that was converged on DFT's forces, with a negative curvature along its mode. DFT relaxations from its two sides gave the structures before and after it. Those could stop at 0.05 eV/Å, so either may be a shelf and no true minimum.", "top_above_the_reactants_eV": {"rev-vdW-DF2": 0.66, "r²SCAN+rVV10": 0.61, "optB88-vdW": 0.73, "RPBE": 0.67, "range": "0.12 eV, 18% of their mean size (0.12 eV without RPBE)"}, "reaction_energy_eV": {"rev-vdW-DF2": -0.3, "r²SCAN+rVV10": -0.44, "optB88-vdW": -0.27, "RPBE": -0.36, "range": "0.17 eV, 50% of their mean size (0.17 eV without RPBE)", "signs": "agree"}, "rates": {"about": "By transition-state theory, at kT/h over the highest in free energy of the top and the two sides, with no tunnelling, diffusion or count of equivalent paths. Where two fragments meet, a constant is per site, and is to be multiplied by both coverages. The adsorbate's atoms vibrate harmonically on a rigid slab, with imaginary modes and those under 50 cm⁻¹ raised to that, which understates the entropy of what is loosely bound.", "°C": [200, 300, 400], "forward": {"rev-vdW-DF2_zero_point_change_to_the_top_eV": -0.06, "rev-vdW-DF2_prefactor_over_the_top_at_300_°C_per_s": "5.7e+12", "log10_rate_constant_per_s": {"rev-vdW-DF2": [6.3, 7.5, 8.3], "r²SCAN+rVV10": [6.8, 7.9, 8.7], "optB88-vdW": [5.5, 6.8, 7.7], "RPBE": [6.2, 7.4, 8.2], "range": [1.3, 1.1, 1.0], "range_without_RPBE": [1.3, 1.1, 1.0]}}, "backward": {"rev-vdW-DF2_zero_point_change_to_the_top_eV": -0.02, "rev-vdW-DF2_prefactor_over_the_top_at_300_°C_per_s": "3.7e+12", "log10_rate_constant_per_s": {"rev-vdW-DF2": [2.5, 4.3, 5.5], "r²SCAN+rVV10": [1.5, 3.5, 4.8], "optB88-vdW": [2.0, 3.9, 5.2], "RPBE": [1.7, 3.6, 4.9], "range": [1.0, 0.8, 0.7], "range_without_RPBE": [1.0, 0.8, 0.7]}}}, "in_rev-vdW-DF2": {"apart": {"CCHCHCCHO*": "C to 3 Ir; C to 1 Ir (×2); C to 2 Ir; O to 1 Ir", "HCO*": "C to 1 Ir; O to 1 Ir", "CCHCHC*": "C to 3 Ir (×2); C to 1 Ir (×2)"}, "along_the_path": {"before": {"eV_against_the_top_on_the_structures_mesh": -0.65, "parting_C6–C7_Å": 1.43, "bonded": "C to 3 Ir; C to 1 Ir (×2); C to 2 Ir; O to 1 Ir"}, "top": {"eV_against_the_top_on_the_structures_mesh": 0.0, "parting_C6–C7_Å": 1.88, "bonded": "C to 3 Ir (×2); C to 1 Ir (×3); O to 1 Ir"}, "after": {"eV_against_the_top_on_the_structures_mesh": -0.82, "parting_C6–C7_Å": 2.99, "bonded": "C to 3 Ir (×2); C to 1 Ir (×2); C to 2 Ir; O to 1 Ir"}}, "at_the_top": {"bonds_to_the_slab_Å": {"C1–Ir(s)": [1.99, 2.02, 2.08], "C2–Ir(s)": [2.27], "C4–Ir(s)": [2.25], "C6–Ir(s)": [1.99, 2.09, 2.15], "C7–Ir(s)": [2.05], "O9–Ir(s)": [2.15]}, "own_bonds_Å": {"C1–C2": 1.44, "C2–H3": 1.09, "C2–C4": 1.48, "C4–H5": 1.09, "C4–C6": 1.45, "C6–C7": 1.88, "C7–H8": 1.1, "C7–O9": 1.27}, "bader_charge_e": -0.9, "bader_charges_e": {"C1": -0.38, "C2": -0.04, "H3": 0.08, "C4": -0.05, "H5": 0.08, "C6": -0.35, "C7": 0.69, "H8": 0.09, "O9": -1.01}, "work_function_eV": {"clean": 5.75, "with_it": 4.87}, "d_band_centre_of_the_bonded_atoms_when_clean_eV": -2.13, "largest_move_of_a_slab_atom_Å": 0.19, "wavenumbers_cm-1": "414i 203 222 255 287 368 387 418 462 502 535 588 631 743 784 835 867 950 1090 1143 1209 1224 1302 1309 2954 3063 3079", "structure_Å": "C1 0.00 0.00 1.30; C2 0.57 1.01 2.14; H3 0.00 1.53 2.93; C4 2.05 1.00 2.16; H5 2.60 1.47 2.98; C6 2.58 -0.09 1.37; C7 3.69 -1.44 2.05; H8 4.17 -1.07 2.97; O9 3.11 -2.58 2.11; Ir(s) -1.42 -0.77 0.13; Ir(s) 1.32 -0.85 0.02; Ir(s) -0.02 1.67 0.06; Ir(s) 2.75 1.65 0.13; Ir(s) 4.15 -0.77 0.18; Ir(s) 2.74 -3.16 0.07"}}, "run_times": ["a search for a fragment's poses with the learned potential PET-MAD (105 atoms): 910 s on 16 vCPUs (AMD EPYC).", "a search for a step's saddles with the learned potential PET-MAD (105 atoms): 1,136 s on 16 vCPUs (AMD EPYC).", "rev-vdW-DF2 search for a saddle and its ends in our DFT code, with the learned potential PET-MAD choosing the steps, 2 runs (105 atoms): 842 to 1,468 s each on 16 vCPUs (AMD EPYC).", "rev-vdW-DF2 relaxation of a slab in our DFT code (96 atoms): 58 s on 16 vCPUs (AMD EPYC).", "rev-vdW-DF2 single point on a slab in our DFT code, with a search for lower electronic states, 3 runs (96 to 105 atoms): 30 to 736 s each on 16 vCPUs (AMD EPYC).", "r²SCAN+rVV10 single point on a slab in our DFT code, with a search for lower electronic states, 2 runs (96 to 105 atoms): 206 to 380 s each on 16 vCPUs (AMD EPYC).", "optB88-vdW single point on a slab in our DFT code, with a search for lower electronic states, 2 runs (96 to 105 atoms): 52 to 107 s each on 16 vCPUs (AMD EPYC).", "RPBE single point on a slab in our DFT code, with a search for lower electronic states, 2 runs (96 to 105 atoms): 39 to 94 s each on 16 vCPUs (AMD EPYC).", "searches for saddles and their ends with a learned potential, and not DFT (105 atoms): 16 s on one shared H100.", "rev-vdW-DF2 force constants of an adsorbate by finite differences in our DFT code, 2 runs (105 atoms): 884 to 1,119 s each on 16 vCPUs (AMD EPYC)."]}